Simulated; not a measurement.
{"step": "CHCHCHCC* → CCHCHCC* + H*", "face": "Ir(100)", "about": "Part of a network of reactions for the thermal atomic layer deposition of Ir on itself. The slab was cut from the crystal at rev-vdW-DF2's lattice (a = 3.859 Å), and is 7.7 Å thick, with its lowest 60% of atoms held. In rev-vdW-DF2 its surface energy is 22% above that of the lowest face that was tried, (111). In rev-vdW-DF2's tests of this slab with Cl, CO and an adatom, a finer k-mesh than the energies' moved an energy of adsorption by up to 0.009 eV (0.5%), a wider cell (where the site was the same) by 0.02 eV (0.9%), and more held layers by 0.06 eV (3.3%), where the percentages are of those energies' mean size. This face is as it was cut. A real clean Ir(100) takes on a denser, nearly hexagonal top layer, which many adsorbates undo, and which wasn't calculated.", "method": "Plane-wave PAW DFT in our DFT code. rev-vdW-DF2 made the structures and vibrations, from starts that learned potentials proposed, and r²SCAN+rVV10, optB88-vdW and RPBE are single points on those structures. optB88-vdW is close kin to rev-vdW-DF2, so their agreement shows little, and RPBE has no dispersion, so it binds large fragments too weakly. A star marks what is adsorbed. Each fragment is alone in its cell on a clean face, where a film that grows is crowded and rough. Energies are electronic, with no zero-point energy unless they say so. The slab is Ir80, with its lowest 48 atoms held, in a cell of 1.19 nm² by 25 Å, with a dipole correction. Its k-mesh is 2×2 shifted for structures and 3×3 shifted for energies, which are extrapolated from a Gaussian smearing of 0.2 eV. Each energy had a search for lower electronic states. rev-vdW-DF2's also tested for a magnet, and the other methods have spin only where it found one. Wavenumbers are with the slab held still, so by the reduced mass the stretch of a bond to one of its atoms is too low, by up to about half where that atom is much the lighter. Reactants and products are each at their lowest found, and apart, from runs that aren't among those timed here. Atoms count as bonded within 1.22 times the sum of their covalent radii plus 0.1 Å, and hollows of different stacking aren't told apart.", "search": "The learned potential PET-MAD began 18 scans and 40 guesses with the bonds half made, and refined the lowest, which it also tried at 24 other places. Another learned potential climbed from 32 copies of the lowest tops. DFT tried 3 of the lowest paths, and a lower one may exist. Moves between sites and conformers are taken to be faster than the step. One calculator jumped between all these structures, which is the likely cause of any warning on its trajectory's energy.", "known_errors": ["Against 15 barriers of small molecules on Ru, Rh, Ir and NiAl, derived from measurements (three are those of functionals that match molecular beams, one of them RPBE), the mean absolute error was 0.41 eV (46% of the mean size) in rev-vdW-DF2, 0.50 (55%) in r²SCAN+rVV10, 0.35 (39%) in optB88-vdW and 0.16 (18%) in RPBE. On average rev-vdW-DF2 put the 7 from the gas 0.56 eV (77%) too low, the 5 splittings on the surface 0.29 eV (31%) too low and the 3 recombinations 0.28 eV (22%) too high. In rev-vdW-DF2, 29 differences between them of over 0.2 eV (0.87 on average) were 58% off, and 86% had the right sign. So rev-vdW-DF2 missed our pass mark (0.2 eV and 25%, with differences under 50% off and 85% right in sign). RPBE met it. Trends between faces are barely tested. No measured case had a halogen, a precursor or a large ligand, or was on Mo or a silicide.", "A random 162 steps were searched again on PET-MAD alone, about three times as hard and from another seed. In rev-vdW-DF2 its top was over 0.1 eV lower (about 14% of a typical barrier) in 24, and that much higher in 11. Only 10 of the lower ones were converged saddles that lead to the products, and those were at most 0.5 eV lower.", "As a test of the program alone, VASP made r²SCAN+rVV10 single points on the same structures for 1099 steps of smaller fragments without spin. Its barriers differed from our DFT code's by a mean 0.004 eV (0.6% of their mean size), and by at most 0.03."], "outcome": "The top is a saddle that was converged on DFT's forces, with a negative curvature along its mode. DFT relaxations from its two sides gave the structures before and after it. Those could stop at 0.05 eV/Å, so either may be a shelf and no true minimum.", "top_above_the_reactants_eV": {"rev-vdW-DF2": 1.18, "r²SCAN+rVV10": 1.29, "optB88-vdW": 1.17, "RPBE": 1.08, "range": "0.21 eV, 18% of their mean size (0.12 eV without RPBE)"}, "reaction_energy_eV": {"rev-vdW-DF2": 0.22, "r²SCAN+rVV10": 0.13, "optB88-vdW": 0.26, "RPBE": 0.27, "range": "0.14 eV, 64% of their mean size (0.13 eV without RPBE)", "signs": "agree"}, "rates": {"about": "By transition-state theory, at kT/h over the highest in free energy of the top and the two sides, with no tunnelling, diffusion or count of equivalent paths. Where two fragments meet, a constant is per site, and is to be multiplied by both coverages. The adsorbate's atoms vibrate harmonically on a rigid slab, with imaginary modes and those under 50 cm⁻¹ raised to that, which understates the entropy of what is loosely bound.", "°C": [200, 300, 400], "forward": {"rev-vdW-DF2_zero_point_change_to_the_top_eV": -0.23, "rev-vdW-DF2_prefactor_over_the_top_at_300_°C_per_s": "4.8e+13", "log10_rate_constant_per_s": {"rev-vdW-DF2": [3.4, 5.3, 6.7], "r²SCAN+rVV10": [2.2, 4.3, 5.8], "optB88-vdW": [3.4, 5.3, 6.7], "RPBE": [4.5, 6.2, 7.4], "range": [2.3, 1.9, 1.6], "range_without_RPBE": [1.2, 1.0, 0.9]}}, "backward": {"rev-vdW-DF2_zero_point_change_to_the_top_eV": -0.08, "rev-vdW-DF2_prefactor_over_the_top_at_300_°C_per_s": "3.7e+13", "log10_rate_constant_per_s": {"rev-vdW-DF2": [4.1, 5.9, 7.1], "r²SCAN+rVV10": [1.9, 4.0, 5.5], "optB88-vdW": [4.6, 6.3, 7.4], "RPBE": [5.7, 7.2, 8.2], "range": [3.8, 3.2, 2.7], "range_without_RPBE": [2.7, 2.3, 1.9]}}}, "in_rev-vdW-DF2": {"apart": {"CHCHCHCC*": "C to 2 Ir (×3); C to 1 Ir (×2)", "CCHCHCC*": "C to 2 Ir (×3); C to 1 Ir (×2)", "H*": "H to 2 Ir"}, "along_the_path": {"before": {"eV_against_the_top_on_the_structures_mesh": -0.63, "parting_C7–H8_Å": 1.1, "bonded": "C to 2 Ir (×3)"}, "top": {"eV_against_the_top_on_the_structures_mesh": 0.0, "parting_C7–H8_Å": 1.56, "bonded": "C to 2 Ir (×3); H to 1 Ir"}, "after": {"eV_against_the_top_on_the_structures_mesh": -0.74, "parting_C7–H8_Å": 2.97, "bonded": "C to 2 Ir (×3); H to 2 Ir"}}, "at_the_top": {"bonds_to_the_slab_Å": {"C1–Ir(s)": [1.96, 2.04], "C2–Ir(s)": [2.08, 2.21], "C7–Ir(s)": [1.98, 2.02], "H8–Ir(s)": [1.79]}, "own_bonds_Å": {"C1–C2": 1.41, "C2–C3": 1.44, "C3–H4": 1.09, "C3–C5": 1.38, "C5–H6": 1.09, "C5–C7": 1.44}, "bader_charge_e": -0.66, "bader_charges_e": {"C1": -0.29, "C2": -0.24, "C3": 0.04, "H4": 0.07, "C5": 0.02, "H6": 0.07, "C7": -0.3, "H8": -0.02}, "work_function_eV": {"clean": 5.81, "with_it": 5.15}, "d_band_centre_of_the_bonded_atoms_when_clean_eV": -2.02, "largest_move_of_a_slab_atom_Å": 0.14, "wavenumbers_cm-1": "985i 116 164 265 291 380 389 410 442 470 541 614 694 764 884 925 1089 1116 1184 1290 1388 1424 3077 3096", "structure_Å": "C1 0.00 0.00 1.22; C2 -1.33 -0.19 1.65; C3 -2.08 -0.39 2.86; H4 -1.86 0.19 3.76; C5 -3.11 -1.30 2.78; H6 -3.78 -1.51 3.62; C7 -3.30 -1.86 1.48; H8 -3.68 -3.37 1.41; Ir(s) 0.94 1.31 0.10; Ir(s) 0.89 -1.44 0.08; Ir(s) -1.85 1.29 0.08; Ir(s) -1.84 -1.51 0.12; Ir(s) -4.61 -1.43 0.05; Ir(s) -4.53 -4.18 0.06"}}, "run_times": ["a search for a fragment's poses with the learned potential PET-MAD (88 atoms): 901 s on 16 vCPUs (AMD EPYC).", "a search for a step's saddles with the learned potential PET-MAD (88 atoms): 409 s on 16 vCPUs (Intel Xeon).", "rev-vdW-DF2 search for a saddle and its ends in our DFT code, with the learned potential PET-MAD choosing the steps (88 atoms): 953 s on 16 vCPUs (AMD EPYC).", "rev-vdW-DF2 relaxation of a slab in our DFT code (80 atoms): 58 s on 16 vCPUs (Intel Xeon).", "rev-vdW-DF2 single point on a slab in our DFT code, with a search for lower electronic states, 3 runs (80 to 88 atoms): 29 to 641 s each on 16 vCPUs (AMD EPYC).", "r²SCAN+rVV10 single point on a slab in our DFT code, with a search for lower electronic states, 2 runs (80 to 88 atoms): 193 to 194 s each on 16 vCPUs (AMD EPYC).", "optB88-vdW single point on a slab in our DFT code, with a search for lower electronic states, 2 runs (80 to 88 atoms): 49 to 128 s each on 16 vCPUs (AMD EPYC).", "RPBE single point on a slab in our DFT code, with a search for lower electronic states, 2 runs (80 to 88 atoms): 56 to 148 s each on 16 vCPUs (AMD EPYC, Intel Xeon).", "searches for saddles and their ends with a learned potential, and not DFT (88 atoms): 21 s on one shared H100.", "rev-vdW-DF2 force constants of an adsorbate by finite differences in our DFT code, 2 runs (88 atoms): 642 to 2,601 s each on 16 vCPUs (Intel Xeon)."]}